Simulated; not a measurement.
{"formula": "Sb2S6O21", "space_group": "P-1", "property": "point defect", "of": {"defect": "Cl on O's site", "site": ["O", "2i", 0.0548, 0.3405, 0.0404]}, "method": {"name": "r²SCAN+rVV10 supercell at one k-point, searched from several starting structures in PBEsol, corrected for its size, and set against HSE06's band edges", "program": "VASP 6.6.1, with our DFT code for the band edges and the permittivity, and pydefect 0.10.1 for the correction", "known_error": "Twenty donors' levels were 0.15 eV from measured ones on average, but the seven deeper than 0.1 eV were 0.4 off and the worst 1.4; formation energies were 0.5 eV off for Schottky and Frenkel pairs, nearly all in halides, and a like calculation of neutral oxygen vacancies was 0.8 eV off."}, "notes": ["Only the nearest neighbours are listed, so longer bonds may be left out.", "The remaining notes are on the crystal's structure and ground state.", "The gap in r²SCAN+rVV10 is typically 20 to 30% too narrow, by our tests.", "With spin–orbit coupling a gap in r²SCAN+rVV10 is usually too narrow, so it needn't be nearer the real one than the gap without."], "caution": "Some of these results are doubtful; see the notes after them.", "values": {"stable_charges": null, "transition_levels": null, "formation_energy_with_fermi_level_at_valence_band_top_eV": null, "formation_energy_with_fermi_level_in_mid_gap_eV": null}, "structure": {"cell": {"a": 6.625, "b": 9.602, "c": 12.172, "alpha": 87.78, "beta": 83.79, "gamma": 83.77}, "sites": [["Sb", "2i", 0.211, 0.4079, 0.2856], ["Sb", "2i", 0.2356, 0.0819, 0.7436], ["S", "2i", 0.0878, 0.3231, 0.9243], ["S", "2i", 0.1097, 0.7005, 0.4563], ["S", "2i", 0.2863, 0.0247, 0.2078], ["S", "2i", 0.3464, 0.4357, 0.7556], ["S", "2i", 0.4301, 0.8091, 0.9096], ["S", "2i", 0.4722, 0.7721, 0.5469], ["O", "2i", 0.0026, 0.2937, 0.4357], ["O", "2i", 0.0548, 0.3405, 0.0404], ["O", "2i", 0.0667, 0.6255, 0.1454], ["O", "2i", 0.0818, 0.8239, 0.3876], ["O", "2i", 0.0891, 0.5694, 0.4009], ["O", "2i", 0.1129, 0.9655, 0.176], ["O", "2i", 0.1753, 0.1752, 0.8983], ["O", "2i", 0.2331, 0.5619, 0.7216], ["O", "2i", 0.2485, 0.1334, 0.2879], ["O", "2i", 0.272, 0.8993, 0.8556], ["O", "2i", 0.287, 0.4109, 0.8865], ["O", "2i", 0.299, 0.311, 0.7024], ["O", "2i", 0.3269, 0.8427, 0.6272], ["O", "2i", 0.3511, 0.6753, 0.4738], ["O", "2i", 0.3797, 0.7828, 0.0238], ["O", "2i", 0.3799, 0.092, 0.0929], ["O", "2i", 0.4093, 0.1442, 0.5287], ["O", "2i", 0.4009, 0.3499, 0.4057], ["O", "2i", 0.4305, 0.562, 0.2495], ["O", "2i", 0.448, 0.9139, 0.2375], ["O", "2i", 0.4889, 0.311, 0.1562]], "relaxed_in": "r²SCAN+rVV10", "starting_structure": "a measured one from the Crystallography Open Database"}, "ground_state": {"method": "r²SCAN+rVV10", "program": "our DFT code", "energy_above_hull_meV_per_atom": 0, "magnetic_order": "none"}, "notes_on_the_results": {"notes": ["Charges from +1 to −3 were calculated, in a supercell of 116 atoms whose images lie 11.1 Å apart. There, at one mean-value k-point, away from Γ, VASP relaxed 19 defect structures with PBEsol, and then, with r²SCAN+rVV10, the best at each charge that the defect held. A relaxation stops, often at its first step in the second functional, once it is predicted to gain under 4 meV more in the first or 8 meV in the second, and that gain is counted. One that runs out of steps may have up to 50 meV left. The size correction (after Kumagai and Oba) uses a static permittivity of 7 to 22 by axis. Of three sites it is on the one that is lowest at a charge of +1, by 0.20 and 0.57 eV in PBEsol. Its other charges were started only there, and on another site its levels may differ. Of the 21 sites that O has, only three were calculated.", "The band edges are HSE06's, by our DFT code, 6.0 eV apart. Aligned by the mean electrostatic potential, HSE06's valence-band top lies 0.66 eV below r²SCAN+rVV10's, and its conduction-band bottom 0.37 eV above r²SCAN+rVV10's, whose gap is 4.95 eV with the supercell's settings. These values leave out spin–orbit coupling, which narrows the ground state's gap by 0.16 eV. Unless it is said below, a deep level stays put while those edges move, so its depth changes by that edge's shift.", "The defect's levels aren't settled, since at a charge of −3 the whole cell rearranged. Started from the same rearrangement, the perfect supercell gains nothing that matters in PBEsol, so the rearrangement is the defect's own, and reaches too far for this cell.", "The study goes on without counting those runs of the defect, so none of the numbers below is settled. That leaves no calculated state at a charge of −3, though one there may be stable. It may lie far lower, so any formation energy below may be far too high, and any charge beyond those that were calculated is a guess. As the Fermi level rises through the gap, the defect's charge goes from +1 to −1, then −2. (+1/−1) lies 2.55 eV above the valence-band top and 3.42 eV below the conduction-band bottom. It takes more than one electron at once (negative U), and there the charge 0 lies 0.64 eV higher. (−1/−2) lies 3.59 eV above the valence-band top and 2.38 eV below the conduction-band bottom. A missing state could only deepen the donor level.", "At a charge of +1, it has 1 S at 1.96 Å, where O had 1 S at 1.42 Å, and lies 0.4 Å off the site. At a charge of −1, it has 1 Sb at 2.40 Å, 2 O at 2.89 Å and 1 S at 2.91 Å, where O had 1 S at 1.42 Å, and lies 1.3 Å off the site. At a charge of −2, with one unpaired electron and 56% of the atoms' spin on one S, it has 1 Sb at 2.39 Å, 1 S at 2.82 Å and 1 O at 2.85 Å, where O had 1 S at 1.42 Å, and lies 1.4 Å off the site, and one S atom has moved 0.9 Å off its site.", "Formation energy, not settled: 1.40 eV with the Fermi level in mid-gap (−0.72 eV at the valence-band top and −3.97 eV at the conduction-band bottom), under the conditions of growth that favour the defect most, with chemical potentials, counted from the elements at 0 K, of −1.20 eV for Cl and −1.57 eV for O, in equilibrium with Cl₂ gas at 1000 K and 1 bar, solid Sb₂(SO₄)₃ from OQMD and solid SO₂ from the Materials Project. Where the energy is below zero, the defect would form until it had moved the Fermi level.", "At a charge of −2 the defect can capture a hole from the valence-band top, which frees 3.59 eV. Its luminescence isn't settled, since its levels aren't, so these numbers are only for information. The atoms then move, by 11.3 amu^½ Å in mass-weighted distance, and give 1.77 eV to phonons, so the emission peaks at 1.83 eV. Of that relaxation, 0.33 eV is the correction for the cell's size, mostly for the ions' polarisation beyond it. The motion and its forces are only those within the cell. By the forces that set off that motion, the phonons' mean energy is 59 meV, and so the Huang–Rhys factor is 30. That makes the band 0.76 eV wide at half its height in the cold, and 0.84 eV at 300 K. The two states' parabolas cross 0.47 eV up, which is the classical barrier to capture without light. Any error in HSE06's gap passes into these energies.", "At a charge of −3 at least one starting structure didn't settle, or rearranged the whole cell, and is left out.", "These further numbers aren't settled. A state at a charge of −3 isn't counted, since the whole cell rearranged. If it is counted, then by r²SCAN+rVV10's own states, at +1, 0, −1, −2 and −3, (−1/−3) lies 2.51 eV below the conduction-band bottom.", "The remaining notes are on the crystal's structure and ground state.", "The ground state's band edges weren't searched for again with spin–orbit coupling, so its gap with that may be too wide."]}, "run_times": {"this_property": ["Our DFT code, r²SCAN single point, 2 runs (58 atoms): 12 s (12 k-points) and 37 s (60 k-points) on 16 vCPUs (AMD EPYC).", "Our DFT code, r²SCAN single point with band energies, 3 runs (58 atoms): from 29 s (30 k-points, bands at 4 k-points) to 54 s (12 k-points, bands at 87 k-points) on 16 vCPUs (AMD EPYC), summing to 2.1 min.", "Our DFT code, HSE06 single point with band energies (58 atoms, 8 k-points, bands at 4 k-points): 6.4 min on 32 vCPUs (AMD EPYC).", "Our DFT code, r²SCAN DFPT Γ-point phonons, permittivity and Born charges with their ground state (58 atoms, 12 k-points, further k-points of its own for the field's response): 4.3 min on 16 vCPUs (AMD EPYC).", "pydefect, finite-size charge corrections, 21 runs: 2 to 5 s each on 4 vCPUs (AMD EPYC), summing to 62 s.", "Its runs, timed or not, include those on the perfect crystal, and any on an element, but not those behind its hull of competing phases."]}}